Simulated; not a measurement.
{"formula": "MnPdRhO6", "space_group": "P-31c", "property": "orbital make-up of the electronic states", "method": {"name": "r²SCAN, with Löwdin's projections of the states", "program": "our DFT code", "known_error": "In our tests on 61 crystals, our DFT code and VASP agreed within 0.05 eV on a centre and 1 point on a share nine times in ten, but another choice of orbitals often changes a share by 10 to 60% of itself, and typically moves a centre by 0.1 eV, or by 0.3 for an early metal's d and 0.7 for a metal's p."}, "notes": ["Our DFT code projects the states on free atoms' orbitals, made orthogonal by Löwdin's method, and our own script averages over energy, so counts and shares are approximate.", "A shell's centre is the mean energy of the middle 80% of its filled states, over all its element's atoms, and its marks are the means around their 10% and 90% points. Its count includes its share of the bonds, so a formally empty shell has one too.", "What a shell has below the lowest energy that is counted, as in the 2s bands of N, O and F, is left out, so its count can be short.", "Energies are from the Fermi level, and states are counted down to −12 eV. A shell may have gaps between its marks, so its centre is a mean and needn't be a level. Weight in a distant band can pull a mark far out, and the centre too.", "Densities of states are of both spins, and are converged to about 5%, except beside narrow peaks and in dips. Those at the Fermi level are averaged over about 0.1 eV, so beside a steep edge they take in its tail.", "The rest of the states lies in shells that aren't named, such as most elements' outer s, or in no orbital, as between the atoms. Most metals' empty p shells aren't projected on, so their neighbours' counts and shares take in part of that weight.", "The remaining notes are on the crystal's structure and ground state.", "Without a U, r²SCAN can turn an insulating oxide or halide with moments into a metal.", "r²SCAN can give a metal moments that are too large, or that the real one lacks, and can choose the wrong order."], "caution": "The crystal's structure or ground state is in some doubt; see the notes after the results.", "values": {"filled_shells": {"Mn 3d": {"electrons_per_atom": 4.9, "centre_eV": -3.92, "lower_mark_eV": -6.8, "upper_mark_eV": -1.3}, "Pd 4d": {"electrons_per_atom": 7.8, "centre_eV": -4.6, "lower_mark_eV": -7.2, "upper_mark_eV": -1.4}, "Rh 4d": {"electrons_per_atom": 6.9, "centre_eV": -3.59, "lower_mark_eV": -7.0, "upper_mark_eV": -0.4}, "O 2p": {"electrons_per_atom": 4.8, "centre_eV": -4.08, "lower_mark_eV": -7.0, "upper_mark_eV": -0.9}}, "states_at_the_fermi_level_per_eV_per_atom": 0.29, "mean_states_per_eV_per_atom_in_ranges_from_the_fermi_level": {"−1.5 to 0 eV": 0.62, "−0.3 to 0 eV": 0.51, "0 to 0.3 eV": 0.3, "0 to 1.5 eV": 0.34}, "shares_at_the_fermi_level_percent": {"O 2p": 48, "Rh 4d": 36, "Pd 4d": 7, "Mn 3d": 5, "the rest": 4}, "states_at_the_fermi_level_per_eV_per_atom_of_its_element": {"Mn 3d": 0.13, "Pd 4d": 0.19, "Rh 4d": 0.95, "O 2p": 0.21}}, "structure": {"cell": {"a": 4.958, "c": 8.323}, "sites": [["Mn", "2b", 0, 0, 0], ["Pd", "2c", "1/3", "2/3", 0.25], ["Rh", "2d", "2/3", "1/3", 0.25], ["O", "12i", 0.0032, 0.334, 0.6198]], "relaxed_in": "r²SCAN", "starting_structure": "a calculated one from the Alexandria database"}, "ground_state": {"method": "r²SCAN", "program": "our DFT code", "energy_above_hull_meV_per_atom": 158, "magnetic_order": "ferrimagnetic"}, "notes_on_the_results": {"notes": ["Within 1.5 eV of the Fermi level the density of states, per eV and atom and averaged over about 0.1 eV, is highest (0.83) at −0.35 eV. Within 1.5 eV of the Fermi level it is lowest (0.20) at +0.40 eV.", "The remaining notes are on the crystal's structure and ground state.", "The Mn ions lie on a symmetry axis and, by a rough count from the net moment, may have their d level partly filled. Uniform strains that split it led to no clearly lower state, but no run started from a Jahn–Teller distortion that alternates from ion to ion. So r²SCAN could have missed a gap that needs such a distortion, or an order of the orbitals or charges.", "The ground state leaves out spin–orbit coupling, which is strong on Rh, and can change or remove the moments, and with them the order and any gap."]}, "run_times": {"this_property": ["Our DFT code, r²SCAN single point with density of states (18 atoms, 320 k-points, 1,800-point k-mesh for the density of states, spin-polarised): 51 s on 16 vCPUs (Intel Xeon)."]}}